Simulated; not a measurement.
{"formula": "C16H22CdN4O8", "space_group": "P-1", "property": "relaxed structure and formation energy", "method": {"name": "r²SCAN+rVV10", "program": "dft", "known_error": "On molecular and organic crystals with hydrogen in our tests, none with a Hubbard U, it put 14 formation energies 0.1 eV per atom below their measured enthalpies, and made volumes 5% too small, on average. Its competing phases and elements may have used one too. Put on one zero, their energies agreed within 0.13 meV per atom in nine of ten, but about one magnetic run in fifty ended in another state."}, "notes": ["The hull is built from a list of measured and predicted phases of these elements, in the same method. Most of those were relaxed by a learned potential and then loosely by DFT, which in a few left the potential's cell as it was.", "The formation energy leaves out zero-point energy, which matters with so much hydrogen.", "An organic compound can lie far above the hull and still keep, since its bonds change only over high barriers.", "The groups are judged by their atoms' distances, and leave out bonds to metals.", "A label such as N1 counts that element's sites, in the structure's order.", "The formation energy is relative to N₂ molecules, H₂ molecules, hcp Cd, graphite and O₂ molecules.", "Our list of phases has no other structure of this formula, so none was compared.", "The gap in r²SCAN+rVV10 is typically 20 to 30% too narrow, by our tests."], "values": {"formation_energy_eV_per_atom": -0.414, "energy_above_hull_meV_per_atom": 173, "cohesive_energy_eV_per_atom": 4.69, "band_gap_eV": 2.23, "gap_is_direct": false, "least_direct_gap_eV": 2.42, "density_g_per_cm3": 1.82, "volume_Å3_per_atom": 9.12, "magnetic_order": "none", "covalent_groups_of_non_metals_per_formula_unit": {"C12H10N4": 1, "H2O": 4, "C4H4O4": 1}, "dimensions_of_bonding": 2, "is_polar": false, "nearest_neighbours_Å": {"H–O": 0.97, "H–C": 1.08, "C–O": 1.25, "N–C": 1.29, "C–C": 1.39, "N–Cd": 2.32}, "neighbours": {"N1": "1 C at 1.29 Å and 1 N at 1.38 Å (C–N–N 113°)", "N2": "2 C at 1.33 and 1.34 Å (119° apart) and 1 Cd at 2.32 Å", "H1, H3, H7, H8, H9, H10 and H11": "1 C at 1.08 to 1.09 Å", "H2": "1 O at 0.97 Å, facing 1 N at 2.07 Å (O–H···N 161°)", "H4 and H5": "1 O at 0.98 Å, facing 1 O at 1.77 to 1.81 Å (O–H···O 167 to 172°)", "H6": "1 O at 0.99 Å, facing 1 O at 1.68 Å (O–H···O 169°)", "Cd": "2 N at 2.32 Å and 4 O (2 at 2.35 and 2 at 2.36 Å) [CdN₂O₄ octahedron, angles 70 to 110°]", "C1, C2 and C4": "1 H at 1.08 to 1.09 Å, 1 N at 1.29 to 1.34 Å and 1 C at 1.39 to 1.45 Å (N–C–C 120 to 123°)", "C3": "3 C (2 at 1.40 and 1 at 1.45 Å)", "C5 and C6": "1 H at 1.08 Å and 2 C at 1.39 to 1.40 Å (C–C–C 119°)", "C7": "2 O at 1.25 and 1.27 Å (123° apart) and 1 C at 1.52 Å", "C8": "2 H at 1.09 Å (108° apart) and 2 C at 1.52 and 1.54 Å (C–C–C 111°)", "O1": "2 H at 0.98 and 0.99 Å (107° apart) and 1 Cd at 2.35 Å", "O2": "2 H at 0.97 and 0.98 Å (108° apart)", "O3": "1 C at 1.27 Å and 1 Cd at 2.36 Å (C–O–Cd 115°)", "O4": "1 C at 1.25 Å"}, "lowest_mixture_of_other_formulas": [{"formula": "(NH4)2CO3·H2O", "space_group": "Pnma", "share_of_atoms": 0.333, "formation_energy_eV_per_atom": -0.855, "structure_is_from": "OQMD"}, {"formula": "C", "share_of_atoms": 0.294}, {"formula": "NH3·H2O", "space_group": "Pbca", "share_of_atoms": 0.275, "formation_energy_eV_per_atom": -0.675}, {"formula": "Cd(OH)2", "space_group": "Cm", "share_of_atoms": 0.098, "formation_energy_eV_per_atom": -1.19, "structure_is_from": "the Materials Project"}], "energy_above_that_mixture_meV_per_atom": 173}, "structure": {"cell": {"a": 7.261, "b": 8.329, "c": 8.699, "alpha": 94.36, "beta": 112.37, "gamma": 103.57}, "sites": [["N", "2i", 0.0283, 0.5676, 0.4642], ["N", "2i", 0.1414, 0.0174, 0.2908], ["H", "2i", 0.0303, 0.2281, 0.7478], ["H", "2i", 0.1108, 0.5426, 0.2618], ["H", "2i", 0.137, 0.7117, 0.7034], ["H", "2i", 0.1673, 0.7162, 0.0553], ["H", "2i", 0.1777, 0.4513, 0.1347], ["H", "2i", 0.321, 0.8309, 0.9928], ["H", "2i", 0.3247, 0.2623, 0.3501], ["H", "2i", 0.304, 0.5542, 0.9094], ["H", "2i", 0.392, -0.0019, 0.7659], ["H", "2i", 0.4435, 0.4724, 0.8097], ["H", "2i", 0.4992, 0.2601, 0.6589], ["Cd", "1a", 0, 0, 0], ["C", "2i", 0.0878, 0.8769, 0.3463], ["C", "2i", 0.1121, 0.7074, 0.5708], ["C", "2i", 0.1751, 0.8633, 0.5163], ["C", "2i", 0.2858, 0.1515, 0.4025], ["C", "2i", 0.3225, 0.0042, 0.6326], ["C", "2i", 0.3797, 0.15, 0.574], ["C", "2i", 0.3958, 0.2807, 0.0433], ["C", "2i", 0.4575, 0.545, 0.926], ["O", "2i", 0.177, 0.8012, 0.9845], ["O", "2i", 0.1887, 0.5617, 0.1922], ["O", "2i", 0.2184, 0.2732, 0.0431], ["O", "2i", 0.4488, 0.1528, 0.017]], "relaxed_in": "r²SCAN+rVV10", "before_relaxation": {"source": "a measured one from the Crystallography Open Database", "space_group": "P-1", "cell": {"a": 7.476, "b": 8.371, "c": 9.012, "alpha": 93.25, "beta": 113.29, "gamma": 105.23}, "sites": [["N", "2i", 0.0253, 0.5684, 0.4622], ["N", "2i", 0.1376, 0.0151, 0.2842], ["H", "2i", 0.0097, 0.2205, 0.7325], ["H", "2i", 0.113, 0.531, 0.246], ["H", "2i", 0.1382, 0.7083, 0.6728], ["H", "2i", 0.174, 0.733, 0.059], ["H", "2i", 0.188, 0.459, 0.138], ["H", "2i", 0.307, 0.841, 0.992], ["H", "2i", 0.3145, 0.2508, 0.3546], ["H", "2i", 0.3269, 0.5529, 0.9155], ["H", "2i", 0.3727, 0.0074, 0.7303], ["H", "2i", 0.4426, 0.4825, 0.8286], ["H", "2i", 0.4648, 0.2512, 0.6308], ["Cd", "1a", 0, 0, 0], ["C", "2i", 0.0872, 0.8752, 0.3418], ["C", "2i", 0.1123, 0.7071, 0.5629], ["C", "2i", 0.1723, 0.8653, 0.5074], ["C", "2i", 0.2775, 0.1524, 0.3932], ["C", "2i", 0.3146, 0.0089, 0.6183], ["C", "2i", 0.3683, 0.1538, 0.5592], ["C", "2i", 0.395, 0.2773, 0.0403], ["C", "2i", 0.46, 0.546, 0.9293], ["O", "2i", 0.1786, 0.8093, 0.988], ["O", "2i", 0.1908, 0.555, 0.1902], ["O", "2i", 0.2233, 0.2657, 0.0408], ["O", "2i", 0.4468, 0.1547, 0.0148]]}}, "measured": ["Measured at 298 K: a = 7.476 Å, b = 8.371 Å, c = 9.012 Å, α = 93.25°, β = 113.29° and γ = 105.23° (Bhattacharya et al., CrystEngComm, 2013; COD 7214555). The relaxed volume is 5.4% smaller. In the measured cell, the relaxed fractional coordinates put every atom but H within 0.14 Å of its measured place, and every H within 0.32 Å. A measured place of H is often rough, above all where it was found with X-rays, which hardly see H and put it too near the atom that it is bonded to."], "notes_on_the_results": {"notes": ["DFT reaches this structure both by itself and after a learned potential has taken the relaxation's first steps. No distortion of lower symmetry was looked for, except any that an order of spins or orbitals brings, so the crystal may be unstable against one.", "Its volume ends 5% smaller than in the measured structure from which it began. The calculation leaves out thermal and zero-point expansion.", "The strongest bonds, judged by their lengths, form layers and separate H₂O groups, and the shortest contact between those is H–O at 1.68 Å. That joins two of one kind of part, and not parts of different kinds. Between atoms other than H it is O–O at 2.66 Å.", "No moments survive from a start with parallel spins.", "The band gap is indirect, from Γ to the zone-boundary point k = (0, 0.5, 0). The least direct gap lies at the zone-boundary point k = (0, 0.5, 0). Here k is in the reciprocal axes of the conventional cell."]}, "run_times": {"relaxation_and_ground_state": ["The learned potential PET-MAD, first guess at the structure, which DFT may not use (51 atoms): 31 s on 4 vCPUs (AMD EPYC).", "r²SCAN+rVV10 single point, 2 runs (51 atoms, 3×3×3 k-mesh, spin-polarised): 12 to 19 s each on 16 vCPUs (AMD EPYC).", "r²SCAN+rVV10 relaxation, 3 runs (51 atoms): from 20 s (12 k-points, 13 steps) to 28 s (3×3×3 k-mesh, 12 steps) on 16 vCPUs (AMD EPYC), summing to 70 s.", "r²SCAN+rVV10 single point with band energies, 4 runs (51 atoms, 24 k-points): from 11 s (bands at 15 k-points) to 28 s (bands at 116 k-points) on 16 vCPUs, summing to 69 s.", "Together these used 47 vCPU-minutes."]}}